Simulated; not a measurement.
{"formula": "Cu4AuZn3", "space_group": "Pmma", "property": "optical response and colour of a metal", "method": {"name": "r²SCAN", "program": "dft", "known_error": "In our tests on 21 metals, its reflectance near 633 nm missed the measured one by 4 percentage points in the median, but by 19 to 28 in copper, TiN and AuAl₂, and in an earlier test by 38 in VN."}, "notes": ["The spectrum is that of independent particles, without local fields or spin–orbit coupling. The free electrons' damping isn't calculated, but taken as 0.1 eV. The transitions between bands are smeared by 0.1 eV, and their lifetimes, which would smooth peaks and dips, are left out.", "A reflectance is a flat surface's at normal incidence, and the colour is that of its mirror reflection in daylight. They and ε are means over polarisations. The film is free-standing and has that mean ε, and the sunlight is AM1.5G. The sphere is far smaller than the wavelength, and a value for a range is a mean over photon energy.", "r²SCAN puts the filled d bands of Cu too high, so any transitions from them begin too low, in a true metal by some tenths of an eV.", "The lowest plasmon is taken as the first energy at which ε₁ rises through zero with an ε₂ under 2, or under 5 if that zero is sharp. The strongest peak of energy loss can lie far higher. Over 8 eV ε₁ often grazes zero, so the plasmon can be many eV wide, and another zero could have counted. Its energy hasn't been tested against measurement."], "structure": {"cell": {"a": 8.559, "b": 5.499, "c": 4.43}, "sites": [["Cu", "4g", 0, 0.2627, 0], ["Cu", "4k", 0.25, 0.2624, 0.3577], ["Au", "2c", 0, 0, 0.5], ["Zn", "2d", 0, 0.5, 0.5], ["Zn", "2e", 0.25, 0, 0.8799], ["Zn", "2f", 0.25, 0.5, 0.8668]], "relaxed_in": "r²SCAN", "starting_structure": "a calculated one from the Alexandria database"}, "values": {"unscreened_plasma_energy_of_free_electrons_eV": 7.46, "least_unscreened_plasma_energy_over_polarisations_eV": 7.36, "polarisation_of_plasmon_and_onset": "none, as they are those of the mean ε", "lowest_plasmon_eV": 11.23, "interband_onset_eV": null, "reflectance_percent": {"450 nm": 51, "550 nm": 80, "633 nm": 87, "650 nm": 87}, "permittivity_at_633_nm": {"ε1": -19, "ε2": 7.2}, "interband_ε2": {"0.5 eV": 117, "0.75 eV": 40, "1 eV": 22, "1.25 eV": 14, "1.5 eV": 10, "2 eV": 6.1, "3 eV": 8.6, "5 eV": 5.3}, "plasmonic_quality_−ε1/ε2_at_633_nm": 2.6, "colour_CIELAB": {"L*": 91, "a*": -2, "b*": 22, "C*": 23}, "sunlight_absorbed_by_an_opaque_piece_percent": 18, "daylight_through_a_10_nm_film_percent": 43, "width_of_hyperbolic_range_eV": 0.0, "absorption_of_a_small_sphere_in_water_um2_per_um3": {"400 to 700 nm": 25, "700 to 1350 nm": 1.3}, "mean_interband_ε2_from_800_to_2500_nm": 32}, "ground_state": {"method": "r²SCAN", "program": "dft", "energy_above_hull_meV_per_atom": 19, "magnetic_order": "none"}, "notes_on_the_results": {"notes": ["The free electrons' plasma energy is 7.46 eV (7.4 along a, 7.5 along b and 7.6 along c). With the transitions between bands, the lowest plasmon lies at 11.23 eV, where the mean ε₁ rises through zero and ε₂, with the free electrons' part, is 1.8.", "Up to 8 eV, the mean ε₂ of the transitions between bands has a local peak of 8.6 at 3.1 eV. It is already over 1 at 0.3 eV, the lowest energy that is looked at, so no onset is given. A clear window, in which it stays under 1 just above the plasmon, is looked for only where the plasmon lies under 5 eV.", "At 633 nm, depending on the polarisation, it reflects 89% along a, 91% along b and 81% along c, a contrast of 9 points by the unrounded values.", "Between 0.5 and 5 eV, a small sphere of it in water absorbs with its most prominent peak at 2.58 eV, where its cross-section for each volume is 43 μm² per μm³ and ε is −3.6 + 4.3i for the polarisation that absorbs most. By 5 eV that cross-section has risen further, to 98. The sphere's plasmon needs ε₁ near −3.5 and a small ε₂."]}, "run_times": {"this_property": ["r²SCAN single point with independent-particle optics (16 atoms, 288 k-points, 144-point k-mesh for the optics, 202 bands, k·p interpolation between the k-points): 2.3 min on 4 vCPUs (AMD EPYC)."]}}